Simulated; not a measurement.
{"material": "amorphous SiO₂/largely crystalline HfO₂ with an oxide layer of 75% Ba and 25% Sc", "family": "dipole layers between amorphous silica and largely crystalline hafnia", "design": {"dopant": "Ba", "codopant": "Sc", "share": 25}, "added_cations_1e14_per_cm2": {"Ba": 5.44, "Sc": 1.81}, "method": "Learned potentials made this structure. NEP89 quenched the two films, and PET-MAD relaxed them, and then, with every mass set to 25 u, melted the middle of the stack at 5000 K, held it at 3200 K for 4.5 ps, cooled it to 1400 K in 9 ps and then to 100 K, and relaxed it. r²SCAN at 500 eV (PAW, Γ point, dipole correction) then relaxed it for up to 12 steps, towards 0.12 eV/Å. Atoms tagged 0 stayed where the potentials put them, and those tagged 2 moved as one body. The undoped stacks' and crystalline oxides' values were calculated beforehand in the DFT code, with the same PAW files. A threshold shift is the vacuum step of a blank, which is the same stack with a layer of HfO₂, less this stack's.", "check_against_measurements": "This method missed its check: for six elements, differences between mean shifts were 0.32 V off, where 0.25 was allowed and predicting no change gives 0.44. That supports a large change's direction, and not its size. The other quantities are unchecked. No measured shift was compared for Ba. Measured with Sc alone, in other stacks: −0.05 V for a whole film of its oxide, with fixed charge taken out (Adachi et al., ECS Transactions 11(4), 157, 2007).", "limits": "There is no silicon channel, gate metal or fixed charge, and the layer was put at the interface by hand. The potentials have no explicit long-range electrostatics. PET-MAD's energies favour large dipoles more than r²SCAN's do, so it probably exaggerates differences between layers. The slab's free faces can set its gap. The melt's height is fixed by an assumed volume for each oxide, which the added thickness mostly repeats.", "note": "This is one small glass. Its step scatters from glass to glass by 0.6 to 1.2 V, depending on the layer, so only the mean of many is a prediction. A state's shares are as the DFT code divides it among the atoms, and another division would give other shares.", "zero_of_the_shifts": "The blank only adds HfO₂ to HfO₂, which should shift nothing, yet its vacuum step lies 0.26 ± 0.05 V from that of the stack with no layer, for an unknown cause. So the zero of these shifts is unsure by about that much, and those from the blank were mostly more negative than the measured ones.", "threshold_shift_of_all_cells_V": {"mean": -1.13, "standard_error": 0.088, "cells": 126, "mean_from_the_stack_with_no_layer": -0.873}, "r2SCAN": {"vacuum_step_hafnia_less_silica_eV": -0.641, "slab_gap_eV": 4.03, "highest_filled_state_shares": {"Si": 0.0, "O": 0.95, "Hf": 0.05, "Ba": 0.0, "Sc": 0.0}, "lowest_empty_state_shares": {"Si": 0.04, "O": 0.54, "Hf": 0.02, "Ba": 0.37, "Sc": 0.02}, "threshold_shift_V": -0.21, "largest_force_left_eV_per_angstrom": 0.091, "dopants": {"Ba": {"effective_coordination_number": 4.53, "oxygen_bond_angstrom": 2.661, "share_of_its_oxygens_on_Si": 0.67, "share_of_its_oxygens_on_Hf": 0.42}, "Sc": {"effective_coordination_number": 4.22, "oxygen_bond_angstrom": 1.999, "share_of_its_oxygens_on_Si": 0.89, "share_of_its_oxygens_on_Hf": 0.22}}, "Si_O_Si_bridges": 40, "oxygens_on_one_Si": 16, "O_O_bonds": 0}, "structure_from_the_learned_potentials": {"cell_angstrom": [10.5, 10.5, 30.0], "elements": "Si O Si O O O O O O Si O O O O Si Si O Si O Si O O O O Si O Si Si O O Si O O Si Si Si O O O Si O Si O O O Si Si Si Si O O O O O O O O O O O Si Si O O Si O O Si O O O O O O O Hf Hf O O Hf O O O Hf O O Hf O Hf O O Hf O Hf O O Hf Hf O O Hf O O Hf O O O O Hf Hf Hf O O O O O Hf O Hf O O O O O O O O Hf Hf O O O Hf Hf Hf O O O O O O Hf Hf O Ba O Ba Ba Ba O Sc O O Ba O O O Sc O O Ba", "tags": "00010100001101010001111001111001111101100101001000011001000111011110001111212111112121212121211111221211212122221112212222211211122122121222122211111111111111111", "positions_angstrom": [[9.522, 5.212, 6.686], [1.116, 10.161, 7.897], [8.882, 2.516, 6.68], [2.624, 8.798, 12.282], [2.77, 6.05, 5.854], [7.992, 4.754, 16.932], [8.828, 3.955, 5.903], [6.67, 3.954, 9.252], [2.35, 8.626, 5.972], [1.227, 9.735, 6.307], [10.474, 8.12, 12.699], [8.105, 2.987, 12.735], [7.623, 1.512, 6.412], [4.414, 8.21, 10.4], [9.323, 7.994, 6.626], [3.415, 4.484, 9.417], [2.025, 3.406, 5.592], [4.542, 7.228, 9.137], [2.175, 1.933, 7.642], [4.237, 8.352, 12.013], [8.449, 1.275, 10.692], [0.127, 1.343, 9.325], [0.889, 3.928, 12.73], [5.944, 7.46, 8.318], [6.15, 8.318, 6.938], [5.18, 9.659, 12.426], [1.384, 7.767, 11.917], [10.066, 8.063, 9.711], [2.641, 0.705, 10.003], [8.635, 5.38, 8.054], [1.447, 2.0, 6.185], [7.718, 8.431, 12.649], [6.085, 2.187, 11.206], [8.614, 9.004, 18.326], [6.534, 5.043, 16.196], [2.179, 4.723, 12.141], [1.71, 0.561, 5.464], [4.245, 3.132, 9.769], [8.864, 6.013, 12.992], [3.375, 7.465, 6.422], [9.518, 6.581, 5.844], [7.533, 1.743, 11.913], [7.717, 8.217, 6.518], [4.436, 5.718, 9.722], [3.365, 7.484, 8.048], [2.111, 4.739, 6.568], [6.657, 9.558, 13.212], [8.258, 4.146, 9.029], [6.875, 0.624, 7.579], [3.033, 4.495, 7.863], [9.944, 7.774, 8.132], [7.265, 0.55, 12.957], [1.856, 6.306, 12.423], [5.924, 9.937, 7.031], [8.842, 2.826, 8.277], [9.75, 9.578, 10.132], [4.935, 7.755, 5.967], [0.576, 4.932, 7.066], [10.242, 9.147, 5.938], [4.654, 7.142, 12.905], [9.259, 0.487, 9.529], [5.777, 2.668, 9.656], [5.98, 1.523, 8.571], [1.057, 7.734, 10.321], [8.993, 7.476, 12.285], [9.009, 4.343, 10.398], [9.032, 7.218, 10.669], [1.67, 0.915, 8.794], [10.326, 1.927, 6.308], [8.086, 10.448, 8.424], [2.208, 4.52, 10.493], [1.222, 10.34, 17.025], [4.92, 3.51, 20.697], [1.499, 8.779, 20.599], [1.464, 4.634, 24.531], [0.94, 1.865, 16.669], [8.469, 6.079, 23.001], [1.455, 0.993, 20.849], [8.508, 6.611, 20.706], [10.456, 7.497, 20.38], [5.344, 4.725, 17.253], [9.889, 2.412, 15.68], [6.712, 2.244, 22.525], [10.283, 2.368, 20.365], [1.457, 2.191, 24.469], [5.37, 9.37, 17.294], [3.213, 3.487, 24.108], [1.494, 6.24, 20.858], [6.714, 3.494, 24.112], [0.289, 1.532, 18.632], [4.967, 9.885, 24.528], [3.241, 2.376, 20.354], [10.211, 7.486, 22.51], [3.204, 7.656, 20.284], [4.933, 8.826, 20.434], [1.265, 3.98, 17.132], [1.462, 10.25, 19.065], [4.901, 10.3, 19.008], [6.717, 10.214, 22.715], [8.47, 9.891, 24.526], [6.614, 2.289, 20.338], [3.217, 4.958, 22.716], [0.004, 6.318, 18.726], [6.574, 7.656, 20.446], [10.214, 10.213, 22.704], [4.906, 6.312, 20.902], [3.212, 2.236, 22.52], [6.505, 6.539, 15.587], [4.967, 0.828, 23.006], [10.217, 8.74, 24.094], [1.465, 0.825, 22.993], [10.206, 2.24, 22.514], [1.529, 3.535, 20.562], [4.953, 0.988, 20.875], [8.468, 1.477, 20.802], [8.465, 2.198, 24.477], [4.967, 6.076, 23.004], [7.054, 4.076, 19.512], [3.218, 8.739, 24.098], [6.727, 7.492, 22.519], [3.221, 7.485, 22.515], [3.219, 10.21, 22.707], [4.961, 4.637, 24.536], [2.53, 1.697, 15.422], [3.084, 9.004, 18.681], [1.466, 7.443, 24.463], [6.217, 1.346, 18.625], [1.523, 4.84, 19.024], [8.409, 5.488, 18.824], [8.477, 7.448, 24.476], [6.716, 4.964, 22.722], [3.22, 0.988, 18.83], [8.465, 0.832, 22.999], [1.466, 6.071, 22.997], [4.966, 4.953, 19.254], [4.96, 2.194, 24.481], [7.467, 9.184, 19.505], [4.972, 7.444, 24.474], [8.466, 4.642, 24.533], [10.216, 4.958, 22.712], [3.326, 3.71, 18.784], [6.722, 8.741, 24.104], [10.212, 3.488, 24.104], [1.468, 9.885, 24.518], [3.318, 1.469, 12.116], [3.178, 6.191, 18.886], [6.059, 5.169, 12.766], [7.507, 1.651, 16.222], [3.531, 3.957, 15.656], [9.765, 4.039, 19.412], [6.823, 8.361, 16.424], [3.512, 4.147, 12.817], [6.457, 6.46, 18.893], [10.058, 4.984, 15.548], [8.256, 9.875, 17.032], [6.281, 3.952, 15.016], [8.427, 7.488, 17.708], [9.516, 4.244, 12.187], [10.038, 9.157, 19.115], [6.42, 9.438, 14.769], [3.245, 9.627, 15.864]]}, "structure_after_r2SCAN": {"cell_angstrom": [10.5, 10.5, 30.0], "elements": "Si O Si O O O O O O Si O O O O Si Si O Si O Si O O O O Si O Si Si O O Si O O Si Si Si O O O Si O Si O O O Si Si Si Si O O O O O O O O O O O Si Si O O Si O O Si O O O O O O O Hf Hf O O Hf O O O Hf O O Hf O Hf O O Hf O Hf O O Hf Hf O O Hf O O Hf O O O O Hf Hf Hf O O O O O Hf O Hf O O O O O O O O Hf Hf O O O Hf Hf Hf O O O O O O Hf Hf O Ba O Ba Ba Ba O Sc O O Ba O O O Sc O O Ba", "tags": "00010100001101010001111001111001111101100101001000011001000111011110001111212111112121212121211111221211212122221112212222211211122122121222122211111111111111111", "positions_angstrom": [[9.522, 5.212, 6.686], [1.116, 10.161, 7.897], [8.882, 2.516, 6.68], [2.584, 8.716, 12.273], [2.77, 6.05, 5.854], [8.007, 4.101, 16.699], [8.828, 3.955, 5.903], [6.67, 3.954, 9.252], [2.35, 8.626, 5.972], [1.227, 9.735, 6.307], [10.428, 8.054, 12.65], [8.165, 2.918, 12.732], [7.623, 1.512, 6.412], [4.413, 8.195, 10.407], [9.323, 7.994, 6.626], [3.412, 4.469, 9.423], [2.025, 3.406, 5.592], [4.542, 7.228, 9.137], [2.175, 1.933, 7.642], [4.2, 8.291, 12.015], [8.445, 1.208, 10.714], [0.121, 1.332, 9.327], [0.867, 3.83, 12.73], [5.944, 7.46, 8.318], [6.15, 8.318, 6.938], [5.126, 9.604, 12.441], [1.347, 7.681, 11.908], [10.071, 8.032, 9.708], [2.641, 0.687, 9.996], [8.635, 5.38, 8.054], [1.447, 2.0, 6.185], [7.674, 8.385, 12.516], [6.107, 2.178, 11.212], [8.65, 8.308, 18.15], [6.546, 4.432, 15.997], [2.158, 4.643, 12.15], [1.71, 0.561, 5.464], [4.25, 3.128, 9.768], [8.797, 5.959, 12.932], [3.375, 7.465, 6.422], [9.518, 6.581, 5.844], [7.528, 1.688, 11.932], [7.717, 8.217, 6.518], [4.42, 5.718, 9.721], [3.365, 7.484, 8.048], [2.111, 4.739, 6.568], [6.629, 9.471, 13.162], [8.258, 4.146, 9.029], [6.875, 0.624, 7.579], [3.033, 4.495, 7.863], [9.944, 7.774, 8.132], [7.219, 0.485, 12.968], [1.811, 6.223, 12.437], [5.924, 9.937, 7.031], [8.842, 2.826, 8.277], [9.778, 9.551, 10.128], [4.935, 7.755, 5.967], [0.576, 4.932, 7.066], [10.242, 9.147, 5.938], [4.599, 7.094, 12.934], [9.263, 0.457, 9.538], [5.778, 2.662, 9.672], [5.98, 1.523, 8.571], [1.053, 7.653, 10.306], [8.95, 7.412, 12.226], [9.035, 4.334, 10.376], [9.009, 7.178, 10.608], [1.67, 0.915, 8.794], [10.326, 1.927, 6.308], [8.086, 10.448, 8.424], [2.2, 4.492, 10.497], [1.298, 9.601, 16.803], [4.968, 2.769, 20.509], [1.543, 8.033, 20.392], [1.508, 3.894, 24.332], [0.97, 1.113, 16.45], [8.513, 5.339, 22.802], [1.5, 0.249, 20.638], [8.558, 5.877, 20.502], [10.497, 6.759, 20.179], [5.391, 4.109, 17.088], [9.919, 1.678, 15.486], [6.756, 1.504, 22.326], [10.322, 1.62, 20.162], [1.501, 1.451, 24.27], [5.418, 8.61, 17.13], [3.256, 2.746, 23.909], [1.522, 5.496, 20.652], [6.758, 2.753, 23.913], [0.335, 0.789, 18.423], [5.011, 9.145, 24.329], [3.28, 1.637, 20.158], [10.254, 6.746, 22.311], [3.248, 6.923, 20.09], [4.973, 8.088, 20.24], [1.286, 3.211, 16.969], [1.504, 9.504, 18.854], [4.922, 9.568, 18.83], [6.761, 9.473, 22.516], [8.513, 9.151, 24.327], [6.656, 1.547, 20.141], [3.261, 4.217, 22.517], [0.032, 5.583, 18.507], [6.624, 6.942, 20.264], [10.257, 9.472, 22.505], [4.947, 5.582, 20.706], [3.255, 1.496, 22.321], [6.509, 5.94, 15.389], [5.011, 0.088, 22.807], [10.26, 8.0, 23.895], [1.508, 0.085, 22.794], [10.249, 1.5, 22.315], [1.569, 2.789, 20.376], [4.995, 0.246, 20.671], [8.508, 0.743, 20.593], [8.509, 1.458, 24.278], [5.011, 5.336, 22.806], [7.095, 3.32, 19.282], [3.262, 7.999, 23.899], [6.771, 6.752, 22.32], [3.264, 6.745, 22.316], [3.262, 9.469, 22.508], [5.005, 3.897, 24.337], [2.538, 1.041, 15.145], [3.136, 8.27, 18.489], [1.51, 6.703, 24.264], [6.229, 0.623, 18.426], [1.553, 4.104, 18.865], [8.439, 4.767, 18.634], [8.52, 6.708, 24.277], [6.76, 4.224, 22.523], [3.261, 0.261, 18.618], [8.508, 0.092, 22.8], [1.51, 5.331, 22.798], [5.021, 4.228, 19.094], [5.003, 1.454, 24.283], [7.525, 8.473, 19.348], [5.016, 6.704, 24.275], [8.51, 3.902, 24.334], [10.259, 4.218, 22.513], [3.373, 2.984, 18.591], [6.766, 8.001, 23.905], [10.256, 2.748, 23.905], [1.511, 9.145, 24.32], [3.103, 1.303, 12.264], [3.208, 5.455, 18.698], [5.989, 5.04, 12.806], [7.505, 1.045, 16.1], [3.562, 3.298, 15.634], [9.802, 3.296, 19.214], [6.902, 7.8, 16.184], [3.469, 4.038, 12.838], [6.524, 5.726, 18.74], [10.149, 4.247, 15.431], [8.313, 9.233, 16.886], [6.203, 3.384, 14.808], [8.436, 6.815, 17.5], [9.504, 4.217, 12.157], [10.087, 8.421, 18.918], [6.457, 9.188, 14.708], [3.335, 8.934, 15.629]]}, "run_times": ["melt and quench of 2 cells with the learned potential PET-MAD, 64 runs (161 atoms): 2,143 to 4,355 s each on 4 vCPUs (AMD EPYC, Intel Xeon).", "r²SCAN relaxation, 127 runs (161 atoms): 105 to 1,159 s each on 16 vCPUs (AMD EPYC, Intel Xeon).", "HSE06 single point, 4 runs (161 atoms): 403 to 1,160 s each on 16 vCPUs (AMD EPYC, Intel Xeon)."]}